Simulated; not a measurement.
{"formula": "Zr4PtCu", "space_group": "P4/mmm", "property": "relaxed structure and formation energy", "method": {"name": "r²SCAN", "program": "dft", "known_error": "On alloys and other crystals with few anions or none in our tests, it missed measured formation enthalpies by 0.05 eV per atom and volumes by 1.5% on average. Its competing phases and elements may have used any of our builds. Put on one zero, their energies agreed within 0.13 meV per atom in nine of ten, but about one magnetic run in fifty ended in another state."}, "notes": ["A learned potential took the relaxation's first steps, and DFT finished it. No distortion of lower symmetry was looked for, except any that an order of spins or orbitals brings, so the crystal may be unstable against one.", "The values with spin–orbit coupling rest on a further run, with no atom moved. All the others leave it out.", "The hull is built from a list of measured and predicted phases of these elements, in the same method. Most of those were relaxed by a learned potential and then loosely by DFT, which in a few left the potential's cell as it was.", "In our tests the cohesive energies of 22 transition metals missed by 0.4 eV per atom on average, and a compound carries its elements' errors in proportion.", "The states at the Fermi level are averaged over about 0.1 eV.", "A label such as Zr1 counts that element's sites, in the structure's order.", "The formation energy is relative to ω-Zr (lower in r²SCAN than its usual form), fcc Pt and fcc Cu."], "structure": {"cell": {"a": 3.306, "c": 10.833}, "sites": [["Zr", "2g", 0, 0, 0.3455], ["Zr", "2h", 0.5, 0.5, 0.1551], ["Pt", "1a", 0, 0, 0], ["Cu", "1d", 0.5, 0.5, 0.5]], "relaxed_in": "r²SCAN", "before_relaxation": {"source": "a calculated one from the Open Quantum Materials Database", "space_group": "P4/mmm", "cell": {"a": 3.313, "c": 10.899}, "sites": [["Zr", "2g", 0, 0, 0.3459], ["Zr", "2h", 0.5, 0.5, 0.1558], ["Pt", "1a", 0, 0, 0], ["Cu", "1d", 0.5, 0.5, 0.5]]}}, "values": {"formation_energy_eV_per_atom": -0.439, "energy_above_hull_meV_per_atom": 40, "cohesive_energy_eV_per_atom": 5.83, "band_gap_eV": 0.0, "states_at_fermi_level_per_eV_per_atom": 0.6, "unenhanced_sommerfeld_coefficient_mJ_per_K2_per_mol_of_atoms": 1.42, "density_g_per_cm3": 8.74, "volume_Å3_per_atom": 19.74, "magnetic_order": "none", "formation_energy_with_spin_orbit_eV_per_atom": -0.432, "band_gap_with_spin_orbit_eV": 0.0, "states_at_fermi_level_with_spin_orbit_per_eV_per_atom": 0.62, "dimensions_of_bonding": 3, "is_polar": false, "nearest_neighbours_Å": {"Zr–Cu": 2.88, "Zr–Pt": 2.88}, "neighbours": {"Zr1": "4 Cu at 2.88 Å and 9 Zr (4 at 3.12, 4 at 3.31 and 1 at 3.35 Å)", "Zr2": "4 Pt at 2.88 Å and 9 Zr (4 at 3.12, 4 at 3.31 and 1 at 3.36 Å)", "Pt": "8 Zr at 2.88 Å and 4 Pt at 3.31 Å", "Cu": "8 Zr at 2.88 Å and 4 Cu at 3.31 Å"}, "lowest_mixture_of_other_formulas": [{"formula": "Zr2Cu", "space_group": "I4/mmm", "share_of_atoms": 0.5, "formation_energy_eV_per_atom": -0.128, "structure_is_from": "the Materials Project"}, {"formula": "Zr2Pt", "space_group": "I4/mcm", "share_of_atoms": 0.5, "formation_energy_eV_per_atom": -0.825, "structure_is_by_analogy": true}], "energy_above_that_mixture_meV_per_atom": 38}, "notes_on_the_results": {"notes": ["The crystal lies 40 meV per atom above another structure of this formula, one from Alexandria in space group I422. That structure has a formation energy of −0.479 eV per atom and 19.6 Å³ per atom, and is listed with 6 atoms in its primitive cell. On its own mesh of k-points, that structure's gap is zero in r²SCAN.", "No lower state came from starting with parallel spins."]}, "run_times": {"relaxation_and_ground_state": ["The learned potential PET-MAD, first guess at the structure, which DFT may not use (6 atoms): 9 s on 4 vCPUs (AMD EPYC).", "r²SCAN single point, 5 runs (6 atoms): from 4 s (256 k-points, light settings) to 7 s (726 k-points) on 4 vCPUs (AMD EPYC), summing to 28 s.", "r²SCAN relaxation (6 atoms, 324 k-points, 5 steps): 9 s on 4 vCPUs (AMD EPYC).", "r²SCAN single point with band energies (6 atoms, 392 k-points, bands at 198 k-points): 11 s on 4 vCPUs (AMD EPYC).", "r²SCAN single point with density of states (6 atoms, 144 k-points, 1,152-point k-mesh for the density of states): 7 s on 4 vCPUs (AMD EPYC).", "r²SCAN+SOC single point with density of states (6 atoms, 144 k-points, 1,152-point k-mesh for the density of states): 13 s on 16 vCPUs (Intel Xeon).", "Together these used 7.7 vCPU-minutes."]}}